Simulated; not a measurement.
{"formula": "In7GaO12", "space_group": "C2/c", "property": "point defect", "of": {"defect": "In on Ga's site"}, "method": {"name": "r²SCAN supercell at one k-point, searched from several starting structures in PBEsol, corrected for its size, and set against HSE06's band edges", "program": "VASP 6.6.1, with our DFT code for the band edges and the permittivity, and pydefect 0.10.1 for the correction", "known_error": "This sort of defect wasn't checked systematically, but donors' levels deeper than 0.1 eV were 0.4 eV from measured ones on average, and anion vacancies' 0.6 eV; formation energies were 0.5 eV off for Schottky and Frenkel pairs, nearly all in halides, and a like calculation of neutral oxygen vacancies was 0.8 eV off."}, "notes": ["Charges from +2 to −2 were calculated, in a supercell of 80 atoms whose images lie 10.0 Å apart. There, at one mean-value k-point, away from Γ, VASP relaxed 14 defect structures with PBEsol, and then, with r²SCAN, the best at each charge that the defect held. A relaxation stops, often at its first step in the second functional, once it is predicted to gain under 4 meV more in the first or 8 meV in the second, and that gain is counted. One that runs out of steps may have up to 50 meV left. The size correction (after Kumagai and Oba) uses a static permittivity of 10.8 to 11.0 by axis.", "O₂ is taken as no richer than at 1000 K and 1 bar, and all else is at 0 K.", "An electron that might trap itself beside it wasn't sought. Only the nearest neighbours are listed, so longer bonds may be left out. HSE06 often makes so wide a gap too narrow, by a few tenths of an eV or, in the widest, by over 2 eV, so levels may lie further from one edge or both than is given, and one just inside the true gap may be missed. The edges' error also passes into the formation energies of charged states, and of those with a shallow or localised carrier.", "The remaining notes are on the crystal's structure and ground state.", "The gap of an oxide of Zn, Cd, In or tetravalent Sn in r²SCAN is often half the real one."], "caution": "Some of these results are doubtful; see the notes after them.", "structure": {"cell": {"a": 14.171, "b": 10.045, "c": 10.043, "beta": 134.84}, "sites": [["In", "4a", 0, 0, 0], ["In", "4e", 0, 0.2204, 0.25], ["In", "4e", 0, 0.7093, 0.25], ["In", "8f", 0.2148, 0.2512, 0.7178], ["In", "8f", 0.2446, 0.4973, 0.5299], ["Ga", "4b", 0, 0.5, 0], ["O", "8f", 0.0841, 0.3729, 0.4545], ["O", "8f", 0.098, 0.1341, 0.7419], ["O", "8f", 0.1269, 0.3665, 0.0392], ["O", "8f", 0.1336, 0.4155, 0.7617], ["O", "8f", 0.1346, 0.1396, 0.2293], ["O", "8f", 0.1398, 0.0983, 0.5065]], "relaxed_in": "r²SCAN", "starting_structure": "an ordered model of a disordered alloy, made by putting other elements into a structure from the Materials Project or the Crystallography Open Database and relaxing it with the learned potential PET-OMat"}, "values": {"host_band_gap_eV": 2.66, "stable_charges": [0], "transition_levels": [], "formation_energy_with_fermi_level_at_valence_band_top_eV": {"0": -0.24}, "formation_energy_with_fermi_level_in_mid_gap_eV": -0.24, "growth_for_these_energies": {"favours_the_defect": "most", "chemical_potentials_from_elements_at_0_K_eV": {"In": 0.0, "Ga": -0.6}, "in_equilibrium_with": ["the phases into which the crystal would decompose, in its place", "solid In₂O₃ from the Materials Project"]}}, "ground_state": {"method": "r²SCAN", "program": "our DFT code", "energy_above_hull_meV_per_atom": 19, "magnetic_order": "none"}, "notes_on_the_results": {"notes": ["Its formation energy is below zero at every Fermi level, so either the crystal takes up this defect in bulk, or a competing phase that would limit it isn't listed.", "Aligned by the mean electrostatic potential, HSE06's valence-band top lies 0.73 eV below r²SCAN's, and its conduction-band bottom 0.22 eV above r²SCAN's, whose gap is 1.71 eV with the supercell's settings. Unless it is said below, a deep level stays put while those edges move, so its depth changes by that edge's shift.", "At a charge of 0, it has 6 O at 2.15 to 2.18 Å, where Ga had 6 O at 2.01 to 2.05 Å. At a charge of +1 the defect has the localised hole. 50% of its orbital is on one O, with 28% in all on two more O nearby. The first O's bond to Ga, of 2.02 Å, lengthens by 0.04 Å, and its 3 bonds to In, of 2.13 to 2.25 Å, lengthen by between 0.05 and 0.18 Å.", "These energies put the crystal 19 meV per atom above its competing phases of other formulas, which is within the functional's error, so it is taken as level with them, which narrows the chemical potentials' range or fixes them.", "The following capture's numbers are only for information, and aren't settled, since the energy of one of its two charges isn't. At a charge of +1 the defect can capture an electron from the conduction-band bottom, which frees 2.21 eV. The atoms then move, by 2.1 amu^½ Å in mass-weighted distance, and give 0.80 eV to phonons, so the emission peaks at 1.41 eV. Of that relaxation, 0.25 eV is the correction for the cell's size, mostly for the ions' polarisation beyond it. The motion and its forces are only those within the cell. By the forces that set off that motion, the phonons' mean energy is 49 meV, and so the Huang–Rhys factor is 16. That makes the band 0.46 eV wide at half its height in the cold, and 0.54 eV at 300 K. The two states' parabolas cross 0.62 eV up, which is the classical barrier to capture without light. Any error in HSE06's gap passes into these energies.", "A hole traps itself beside it by 0.45 eV, and in the perfect crystal by 0.38 eV, so the defect hardly binds it, and the energy and levels at a charge of +1 aren't counted.", "These numbers aren't settled, and are only for information. With the Fermi level at the valence-band top, the formation energy came out at 0.55 eV at a charge of +2 and −0.70 eV at +1. A localised carrier's energy is from an orbital of the distorted cell without it, and moves with its band edge from r²SCAN to HSE06. Counted from the valence-band top, the runs put the level (+1/0) at 0.45 eV."]}, "run_times": {"this_property": ["Our DFT code, r²SCAN single point (40 atoms, 24 k-points): 13 s on 4 vCPUs (AMD EPYC).", "Our DFT code, HSE06 single point with band energies (40 atoms, 3×3×3 k-mesh, bands at 3 k-points): 5.2 min on 32 vCPUs (AMD EPYC).", "Our DFT code, r²SCAN single point with band energies (40 atoms, 32 k-points, bands at 4 k-points): 14 s on 16 vCPUs (AMD EPYC).", "Our DFT code, r²SCAN DFPT Γ-point phonons, permittivity and Born charges with their ground state (40 atoms, 3×3×3 k-mesh, further k-points of its own for the field's response): 6.8 min on 16 vCPUs (AMD EPYC).", "pydefect, finite-size charge corrections, 19 runs: 2 to 6 s each on 4 vCPUs (AMD EPYC), summing to 49 s.", "Its runs, timed or not, include those on the perfect crystal, and any on an element, but not those behind its hull of competing phases."]}}